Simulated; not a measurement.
{"formula": "TlGeSbO6", "space_group": "P-31c", "property": "effective masses", "method": {"name": "r²SCAN without spin–orbit coupling or phonons, as the bare bands' conductivity masses, averaged over each edge's carriers at 300 K", "program": "The DFT code and BoltzTraP2 26.3.1"}, "notes": ["A carrier's mass is the harmonic mean over directions.", "The distance to the next band is the least at one k-point, among the states within 0.1 eV of the edge.", "Coordinates of k are in the reciprocal axes of the conventional cell.", "The remaining notes are on the crystal's structure and ground state.", "The gap in r²SCAN is typically 20 to 30% too narrow, by our tests."], "caution": "Some of these results are doubtful; see the notes after them.", "structure": {"cell": {"a": 5.116, "c": 9.456}, "sites": [["Tl", "2b", 0, 0, 0], ["Ge", "2c", "1/3", "2/3", 0.25], ["Sb", "2d", "2/3", "1/3", 0.25], ["O", "12i", 0.0125, 0.3725, 0.1385]], "relaxed_in": "r²SCAN", "starting_structure": "a calculated one from the Alexandria database"}, "values": {"electron_mass_mₑ": 0.18, "electron_masses_by_direction_mₑ": {"in the ab plane": 0.19, "along c": 0.18}, "electron_density_of_states_mass_mₑ": 0.18, "effective_density_of_conduction_states_at_300_K_per_cm3": 1.9e+18, "conduction_bottom_at": "Γ", "distance_to_the_next_conduction_band_eV": 2.53, "hole_mass_mₑ": 4.4, "hole_masses_by_direction_mₑ": {"in the ab plane": 16, "along c": 1.8}, "hole_density_of_states_mass_mₑ": 14, "effective_density_of_valence_states_at_300_K_per_cm3": 1.3e+21, "valence_top_at": "near k = (0.66, −0.31, 0.32)", "distance_to_the_next_valence_band_eV": 0.0}, "ground_state": {"method": "r²SCAN", "program": "dft", "energy_above_hull_meV_per_atom": 0, "magnetic_order": "none"}, "notes_on_the_results": {"notes": ["HSE06 puts the valence top near k = (0.47, −0.13, 0.33), so the holes' masses may differ from these.", "The gap of these bands, 1.15 eV, is well under HSE06's with spin–orbit coupling, 2.26, so a light band's mass is probably too light.", "A check of the slopes at some points suggests that the interpolation makes the holes about 11% too heavy."], "on_the_method": {"known_error": "We have no test on bands as narrow as its holes', whose masses depend strongly on the functional, and whose real carriers often hop as small polarons."}}, "run_times": {"this_property": ["r²SCAN single point with band energies, 3 runs (18 atoms, 48 k-points): from 9 s (bands at 1 k-point) to 18 s (bands at 40 k-points) on 4 vCPUs (Intel Xeon), summing to 41 s.", "r²SCAN single point with band energies, 4 runs (18 atoms, 48 k-points): from 15 s (bands at 260 k-points) to 33 s (bands at 242 k-points) on 16 vCPUs, summing to 95 s.", "BoltzTraP2, band interpolation and Boltzmann transport (18 atoms, 9 bands, 528 irreducible k-points): 39 s on 4 vCPUs (AMD EPYC).", "Together these used 31 vCPU-minutes."]}}